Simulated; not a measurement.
{"formula": "Ca3V2O8", "space_group": "C2/m", "property": "large polarons", "method": {"name": "r²SCAN, by Fröhlich's model and Feynman's solution of it, from the band masses, the Born charges and the vibrations at Γ", "program": "dft", "known_error": "In our tests on six simple semiconductors and halides, the electrons' coupling lay within 20% of the value that follows from measurements in five (listed by Devreese, arXiv:cond-mat/0004497) and was half of it in CuCl (whose measured phonon we took from memory), and holes, edges of d or f bands and compounds of Pb, Bi or Po weren't tested."}, "notes": ["Masses are in electron masses, at the polar phonons' energy from each band edge, and α is the Fröhlich coupling. The model leaves out short-range forces, which can trap a carrier whatever its α.", "Here k is in the reciprocal vectors of the cell that is given.", "The remaining notes are on the crystal's structure and ground state.", "In our tests on thirteen oxides of pentavalent V, the gap in r²SCAN was from 13% narrower than the measured one to 30% wider, and more often wider."], "caution": "Some of these results are doubtful; see the notes after them.", "values": {"electron_frohlich_coupling": null, "electron_polaron_binding_meV": null, "electron_polaron_mass_m_e": null, "hole_frohlich_coupling": null, "hole_polaron_binding_meV": null, "hole_polaron_mass_m_e": null, "mean_longitudinal_polar_phonon_meV": null}, "structure": {"cell": {"a": 9.819, "b": 5.498, "c": 6.838, "beta": 114.37}, "sites": [["Ca", "2a", 0, 0, 0], ["Ca", "4i", 0.1763, 0, 0.5851], ["V", "4i", 0.3943, 0, 0.2079], ["O", "4i", 0.2577, 0, 0.3055], ["O", "4i", 0.3177, 0, 0.9387], ["O", "8j", -0.0013, 0.2407, 0.2947]], "relaxed_in": "r²SCAN", "starting_structure": "a calculated one from the Materials Project"}, "ground_state": {"method": "r²SCAN", "program": "dft", "energy_above_hull_meV_per_atom": 0, "magnetic_order": "none"}, "notes_on_the_results": {"notes": ["A vibration at Γ is imaginary, at 54i cm⁻¹, so the crystal would distort. That vibration's kinetic energy is 85% O and 14% Ca.", "ε∞ is 3.69. What follows is for the undistorted crystal, and leaves out any vibration that stays imaginary with the long wave's own field. By the others, 1/ε∞ − 1/ε₀, as a mean over directions, is 0.237. The longitudinal polar modes that screen most lie between 10 and 120 meV. One mean stands for them only roughly. Of all this, only ε∞ counts as a value.", "Electrons, at the zone-boundary point k = (0.5, 0.5, 0): the conductivity mass is 2.2, and α uses ⟨√m⟩² = 2.2. Summed over the polar modes, α is 6.84, and with a mean phonon of 42 meV the length √(ħ/2mω) is 6.4 Å. The polaron is bound by 332 meV, and its mass is 31. The polaron's binding and mass are unsure, since so strongly coupled a carrier may well trap itself and hop, which a large polaron's model doesn't describe. Another valley, 0.08 eV further from the gap, is left out. None of these numbers for the electrons counts as a value, since the crystal would distort.", "Holes, at a point near k = (0.41, 0, −0.53): the conductivity mass is 2.4, and α uses ⟨√m⟩² = 3.0. Summed over the polar modes, α is 8.15, and with a mean phonon of 42 meV the length √(ħ/2mω) is 5.5 Å. The polaron is bound by 415 meV, and its mass is 240. With the band's anisotropy, the coupling is taken to add to the polaron's mass as α = 9.75 would in a round band. By direction and band, the masses run from about 1.7 to 18 or more, so one mass stands for them only roughly. The polaron's binding and mass are unsure, since so strongly coupled a carrier may well trap itself and hop, which a large polaron's model doesn't describe. None of these numbers for the holes counts as a value, since the crystal would distort."]}, "run_times": {"this_property": ["r²SCAN DFPT Γ-point phonons, permittivity and Born charges with their ground state (13 atoms, 60 k-points): 5.9 min on 16 vCPUs (Intel Xeon).", "r²SCAN single point with band energies, 2 runs (13 atoms, 60 k-points): 5 s (bands at 189 k-points) and 6 s (bands at 196 k-points) on 16 vCPUs (AMD EPYC).", "r²SCAN single point with band energies, 3 runs (13 atoms, 60 k-points, bands at 16 k-points): 8 to 11 s each on 4 vCPUs (AMD EPYC), summing to 30 s.", "Together these used 99 vCPU-minutes."]}}